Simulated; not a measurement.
{"formula": "Fe5Al6", "space_group": "Immm", "property": "vacancy", "of": {"defect": "Fe vacancy", "site": ["Fe", "4i", 0, 0, 0.3117], "charge": 0}, "method": {"name": "r²SCAN supercell, relaxed in a fixed cell", "program": "dft", "known_error": "In 25 pure metals the vacancy's energy was 0.3 eV from the measured one on average and up to 1.1 eV off; no alloy or metallic compound was checked, and of magnetic compounds only two oxides, whose O vacancies were 0.3 and 0.9 eV too high."}, "notes": ["It is in an antiferromagnetic supercell of 110 atoms that repeats every 11.9 Å.", "In the compound the chemical potential of Fe is at most its element's, and wherever it is lower, the vacancy costs less by as much.", "An element's sites are numbered in the order in which the structure lists them.", "The remaining notes are on the crystal's structure and ground state.", "r²SCAN puts the magnetic metals Cr, Fe and Co too low in energy beside many of their compounds, so one that has been made can seem unstable, most of all where that element is among its competing phases.", "r²SCAN can give a metal moments that are too large, or that the real one lacks, and can choose the wrong order."], "caution": "The crystal's structure or ground state is in some doubt; see the notes after the results.", "values": {"formation_energy_with_its_atom_put_in_its_element_eV": 0.35, "the_same_with_no_atom_moved_eV": 0.62, "element_as": "ferromagnetic bcc Fe (space group Im-3m)", "change_of_net_moment_muB": 2.0}, "structure": {"cell": {"a": 3.947, "b": 6.46, "c": 11.449}, "sites": [["Fe", "2a", 0, 0, 0], ["Fe", "4i", 0, 0, 0.3117], ["Fe", "4j", 0.5, 0, 0.1483], ["Al", "4h", 0, 0.2058, 0.5], ["Al", "8l", 0, 0.2752, 0.1626]], "relaxed_in": "r²SCAN", "starting_structure": "a calculated one from the Alexandria database"}, "ground_state": {"method": "r²SCAN", "program": "dft", "energy_above_hull_meV_per_atom": 48, "magnetic_order": "antiferromagnetic"}, "notes_on_the_results": {"notes": ["Of the sites that DFT relaxed, the cheapest is Fe2.", "Relaxing moves the nearest atoms: 8 Al by between 0.24 Å inwards and 0.04 Å outwards; 2 Fe by 0.07 Å outwards. The only distance that shortens by 0.4 Å or more, to under 3.6 Å, is Al–Al, from 3.56 to 3.11 Å.", "A learned potential (PET-OMat) gave DFT its first guesses, and found no other low minimum by pushing the atoms around this vacancy. Also relaxed: Fe3, 0.95 eV higher (its largest move is Al's 0.09 Å). That comparison is only on the relaxation's coarser k-points. A further site was relaxed only with that potential, which puts Fe1 higher, though it can misrank them.", "The remaining notes are on the crystal's structure and ground state.", "In its magnetic order, a distortion shifts atoms by up to 0.03 Å, which is averaged out in the structure that is given."]}, "run_times": {"this_property": ["The learned potential PET-OMat, relaxations of a supercell with a vacancy (109 atoms, 3 defect positions): 31 s on 16 vCPUs (Intel Xeon).", "r²SCAN relaxation in a fixed cell, 2 runs (16 k-points, spin-polarised, 5 steps): 2.5 min (110 atoms) and 2.5 min (109 atoms) on 16 vCPUs (AMD EPYC).", "r²SCAN relaxation in a fixed cell (109 atoms, 16 k-points, spin-polarised, 4 steps): 9 s on one H100 GPU.", "r²SCAN single point, 3 runs (spin-polarised): from 7 s (109 atoms, 16 k-points) to 21 s (109 atoms, 108 k-points) on one H100 GPU, summing to 36 s.", "r²SCAN single point (22 atoms, 80 k-points, spin-polarised): 83 s on 4 vCPUs (AMD EPYC).", "r²SCAN single point (109 atoms, 16 k-points, spin-polarised): 91 s on 16 vCPUs (Intel Xeon 6975P-C).", "Together these used 1.9 vCPU-hours and 45 s of an H100.", "Its runs, timed or not, include those on the perfect crystal, but not any shared ones behind its element's energy."]}}